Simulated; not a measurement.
{"formula": "Fe4PdPt15", "space_group": "P4/mmm", "property": "relaxed structure and formation energy", "method": {"name": "r²SCAN", "program": "our DFT code", "known_error": "On magnetic metals in our tests, it missed measured formation enthalpies by 0.08 eV per atom and volumes by 2% on average. Its competing phases and elements may have used any of our builds. Put on one zero, their energies agreed within 0.13 meV per atom in nine of ten, but about one magnetic run in fifty ended in another state."}, "notes": ["A learned potential took the relaxation's first steps, and DFT finished it. No distortion of lower symmetry was looked for, except any that an order of spins or orbitals brings, so the crystal may be unstable against one.", "The values with spin–orbit coupling rest on a further run, with no atom moved and the spins started along c. All the others leave it out. In our tests on six compounds, our DFT code and VASP differed by 0.01 eV per atom on average in the coupling's effect on the formation energy.", "The hull is built from a list of measured and predicted phases of these elements, in the same method. Most of those were relaxed by a learned potential and then loosely by DFT, which in a few left the potential's cell as it was.", "In our tests the cohesive energies of 22 transition metals missed by 0.4 eV per atom on average, and a compound carries its elements' errors in proportion.", "The states at the Fermi level are averaged over about 0.1 eV.", "A label such as Fe1 counts that element's sites, in the structure's order.", "The formation energy is relative to ferromagnetic bcc Fe, fcc Pd (ferromagnetic in r²SCAN, unlike the real metal; the moments lower that metal by about 10 meV per Pd atom) and fcc Pt.", "Our list of phases has no other structure of this formula, so none was compared.", "r²SCAN puts the magnetic metals Cr, Fe and Co too low in energy beside many of their compounds, so one that has been made can seem unstable, most of all where that element is among its competing phases. In our tests, the formation energies of CoSb, Co₂P, Zr₂Co, HfCo₂, FeGe, FeSi and Cr₃Si lay about 0.1 to 0.2 eV per atom above measured ones, but those of Pt's alloys with Cr or Fe (CrPt₃, FePt, FePt₃ and Fe₃Pt) lay about as far below.", "r²SCAN can give a metal moments that are too large, or that the real one lacks, and can choose the wrong order."], "structure": {"cell": {"a": 3.909, "c": 19.306}, "sites": [["Fe", "2g", 0, 0, 0.2], ["Fe", "2g", 0, 0, 0.401], ["Pd", "1a", 0, 0, 0], ["Pt", "1c", 0.5, 0.5, 0], ["Pt", "2e", 0, 0.5, 0.5], ["Pt", "2h", 0.5, 0.5, 0.2025], ["Pt", "2h", 0.5, 0.5, 0.4003], ["Pt", "4i", 0, 0.5, 0.1044], ["Pt", "4i", 0, 0.5, 0.3013]], "relaxed_in": "r²SCAN", "before_relaxation": {"source": "a calculated one from the Alexandria database", "space_group": "P4/mmm", "cell": {"a": 3.925, "c": 19.598}, "sites": [["Fe", "2g", 0, 0, 0.2005], ["Fe", "2g", 0, 0, 0.3994], ["Pd", "1a", 0, 0, 0], ["Pt", "1c", 0.5, 0.5, 0], ["Pt", "2e", 0, 0.5, 0.5], ["Pt", "2h", 0.5, 0.5, 0.2026], ["Pt", "2h", 0.5, 0.5, 0.4006], ["Pt", "4i", 0, 0.5, 0.1045], ["Pt", "4i", 0, 0.5, 0.3012]]}}, "values": {"formation_energy_eV_per_atom": -0.254, "energy_above_hull_meV_per_atom": 0, "cohesive_energy_eV_per_atom": 5.65, "band_gap_eV": 0.0, "states_at_fermi_level_per_eV_per_atom": 0.78, "unenhanced_sommerfeld_coefficient_mJ_per_K2_per_mol_of_atoms": 1.85, "density_g_per_cm3": 18.32, "volume_Å3_per_atom": 14.75, "magnetic_order": "antiferromagnetic", "kind_of_order_is_decided_in_this_method": true, "net_moment_μB_per_formula_unit": 0.0, "formation_energy_with_spin_orbit_eV_per_atom": -0.236, "band_gap_with_spin_orbit_eV": 0.0, "states_at_fermi_level_with_spin_orbit_per_eV_per_atom": 0.81, "dimensions_of_bonding": 3, "is_polar": false, "nearest_neighbours_Å": {"Fe–Pt": 2.69, "Pt–Pt": 2.72, "Pd–Pt": 2.76}, "neighbours": {"Fe1 and Fe2": "12 Pt at 2.69 to 2.76 Å [cuboctahedron]", "Pd": "12 Pt (4 at 2.76 and 8 at 2.81 Å) [cuboctahedron]", "Pt1": "4 Pd at 2.76 Å and 8 Pt at 2.81 Å [cuboctahedron]", "Pt2 and Pt6": "4 Fe at 2.73 to 2.76 Å and 8 Pt at 2.73 to 2.76 Å [cuboctahedron]", "Pt3 and Pt4": "8 Pt at 2.72 to 2.74 Å and 4 Fe at 2.76 Å [cuboctahedron]", "Pt5": "2 Fe at 2.69 Å, 8 Pt (2 at 2.72, 4 at 2.76 and 2 at 2.81 Å) and 2 Pd at 2.81 Å [cuboctahedron]"}, "shortest_distances_of_other_pairs_Å": {"Fe–Fe": 3.82, "Fe–Pd": 3.86, "Pd–Pd": 3.91}, "lowest_mixture_of_other_formulas": [{"formula": "FePt3", "space_group": "Pm-3m", "share_of_atoms": 0.5, "formation_energy_eV_per_atom": -0.297, "structure_is_from": "the Materials Project"}, {"formula": "FePt5", "space_group": "Cmmm", "share_of_atoms": 0.3, "formation_energy_eV_per_atom": -0.225, "structure_is_from": "OQMD"}, {"formula": "FePd2Pt5", "space_group": "I4/mmm", "share_of_atoms": 0.2, "formation_energy_eV_per_atom": -0.191, "structure_is_from": "Alexandria"}], "energy_above_that_mixture_meV_per_atom": 0}, "run_times": {"relaxation_and_ground_state": ["The learned potential PET-OMat, first guess at the structure, which DFT may not use (20 atoms): 8 s on 4 vCPUs (AMD EPYC).", "Our DFT code, r²SCAN single point, 2 runs (20 atoms): 32 s (144 k-points, light settings) and 39 s (32 k-points, spin-polarised) on 4 vCPUs (Intel Xeon).", "Our DFT code, r²SCAN single point, 33 runs (spin-polarised): from 17 s (20 atoms, 144 k-points, light settings) to 4.1 min (80 atoms, 64 k-points, light settings) on 16 vCPUs, summing to 35 min.", "Our DFT code, r²SCAN relaxation, 5 runs (spin-polarised): from 26 s (20 atoms, 128 k-points, 5 steps) to 2.7 min (20 atoms, 784 k-points, 4 steps) on 16 vCPUs, summing to 8.9 min.", "Our DFT code, r²SCAN single point with band energies (40 atoms, 392 k-points, bands at 77 k-points, spin-polarised): 4.4 min on 16 vCPUs (Intel Xeon).", "Our DFT code, r²SCAN single point with density of states (40 atoms, 64 k-points, 512-point k-mesh for the density of states, spin-polarised): 2.2 min on 16 vCPUs (Intel Xeon).", "Our DFT code, r²SCAN+SOC single point with density of states (40 atoms, 64 k-points, 512-point k-mesh for the density of states): 13 min on 16 vCPUs (Intel Xeon).", "Together these used 17 vCPU-hours."]}}